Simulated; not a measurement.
{"formula": "La2IrPt", "space_group": "P2_1/m", "property": "electric field gradients and quadrupole couplings", "method": {"name": "r²SCAN", "program": "dft", "known_error": "These runs use's own PAW data, which differ from the ground state's."}, "notes": ["The gradients are for atoms at rest. Vzz is the tensor's principal value of largest size. A coupling is the size of eQVzz/h, for the isotope's tabulated quadrupole moment Q (Stone, IAEA, INDC(NDS)-0833, 2021). A site's number counts its element's sites in the structure's order.", "Spin–orbit coupling is left out, which can move the gradients at and beside Ir and Pt. In our tests it moved some heavy elements' by next to nothing, and Bi's in Bi₂Se₃ by over half.", "We haven't compared a gradient at Pt with measurement, so the known error doesn't cover it."], "caution": "Some of these results are doubtful; see the notes after them.", "structure": {"cell": {"a": 6.008, "b": 4.33, "c": 8.052, "beta": 109.8}, "sites": [["La", "2e", 0.2222, 0.25, 0.4377], ["La", "2e", 0.2255, 0.25, 0.9243], ["Ir", "2e", 0.682, 0.25, 0.2926], ["Pt", "2e", 0.6773, 0.25, 0.7947]], "relaxed_in": "r²SCAN", "starting_structure": "a calculated one from the Open Quantum Materials Database"}, "values": {"sites": {"La1": {"Vzz_1e21_V_per_m2": -2.19, "asymmetry": 0.22, "isotope": "139La", "quadrupole_coupling_size_MHz": 10.9, "highest_NQR_line_MHz": 2.33}, "La2": {"Vzz_1e21_V_per_m2": -2.31, "asymmetry": 0.42, "isotope": "139La", "quadrupole_coupling_size_MHz": 11.5, "highest_NQR_line_MHz": 2.42}, "Ir": {"Vzz_1e21_V_per_m2": 13.5, "asymmetry": 0.89, "Vzz_axis": "along c", "isotope": "191Ir", "quadrupole_coupling_size_MHz": 267, "highest_NQR_line_MHz": 150}, "Pt": {"Vzz_1e21_V_per_m2": 16.4, "asymmetry": 0.11}}}, "ground_state": {"method": "r²SCAN", "program": "dft", "energy_above_hull_meV_per_atom": 10, "magnetic_order": "none"}, "notes_on_the_results": {"notes": ["By Löwdin's projections in the DFT code, Ir's d orbitals hold 8.18 electrons, and dxy + dx²−y² − (dxz + dyz)/2 − dz² is −0.04, with z along the axis of Vzz. These counts move charge from anions to cations, so they compare only between sites with like neighbours, and to about 0.03 electron. A positive imbalance makes Vzz more positive, but uneven p orbitals, which aren't counted, often outweigh it.", "The gradient at Pt is what is left of large parts that cancel.", "The gradient at Ir is less sure than the known error says.", "At La1, La2 and Pt, a coarser mesh of k-points may change the gradient by up to a quarter, or by 0.04 × 10²¹ V/m² where it is small.", "Where the asymmetry is near 1, Vzz's sign and axis say little.", "The remaining notes are on the crystal's structure and ground state.", "The crystal lies 10 meV per atom above another structure of this formula, one built by analogy with a form of IrPtSn₂, in space group P-3m1."]}, "run_times": {"this_property": ["r²SCAN single point with electric field gradients (8 atoms, 2,040 k-points): 1.8 min on 16 vCPUs (Intel Xeon).", "r²SCAN single point with electric field gradients on a coarser k-mesh as a check (8 atoms, 972 k-points): 2.1 min on 4 vCPUs (Intel Xeon).", "r²SCAN single point (8 atoms, 480 k-points): 13 s on 16 vCPUs (AMD EPYC).", "Together these used 41 vCPU-minutes."]}}